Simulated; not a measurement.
{"material": "amorphous SiO₂/largely crystalline HfO₂ with an oxide layer of 50% Ta and 50% Tl", "family": "dipole layers between amorphous silica and largely crystalline hafnia", "design": {"dopant": "Tl", "codopant": "Ta", "share": 50}, "added_cations_1e14_per_cm2": {"Ta": 3.63, "Tl": 3.63}, "method": "Learned potentials made this structure. NEP89 quenched the two films, and PET-MAD relaxed them, and then, with every mass set to 25 u, melted the middle of the stack at 5000 K, held it at 3200 K for 4.5 ps, cooled it to 1400 K in 9 ps and then to 100 K, and relaxed it. r²SCAN at 500 eV (PAW, Γ point, dipole correction) then relaxed it for up to 12 steps, towards 0.12 eV/Å. Atoms tagged 0 stayed where the potentials put them, and those tagged 2 moved as one body. The undoped stacks' and crystalline oxides' values were calculated beforehand in the DFT code, with the same PAW files. A threshold shift is the vacuum step of a blank, which is the same stack with a layer of HfO₂, less this stack's.", "check_against_measurements": "This method missed its check: for six elements, differences between mean shifts were 0.32 V off, where 0.25 was allowed and predicting no change gives 0.44. That supports a large change's direction, and not its size. The other quantities are unchecked. No measured shift was compared for Tl.", "limits": "There is no silicon channel, gate metal or fixed charge, and the layer was put at the interface by hand. The potentials have no explicit long-range electrostatics. PET-MAD's energies favour large dipoles more than r²SCAN's do, so it probably exaggerates differences between layers. The slab's free faces can set its gap. The melt's height is fixed by an assumed volume for each oxide, which the added thickness mostly repeats.", "note": "This is one small glass. Its step scatters from glass to glass by 0.6 to 1.2 V, depending on the layer, so only the mean of many is a prediction. A state's shares are as the DFT code divides it among the atoms, and another division would give other shares.", "zero_of_the_shifts": "The blank only adds HfO₂ to HfO₂, which should shift nothing, yet its vacuum step lies 0.26 ± 0.05 V from that of the stack with no layer, for an unknown cause. So the zero of these shifts is unsure by about that much, and those from the blank were mostly more negative than the measured ones.", "threshold_shift_of_all_cells_V": {"mean": -0.627, "standard_error": 0.073, "cells": 128, "mean_from_the_stack_with_no_layer": -0.362}, "r2SCAN": {"vacuum_step_hafnia_less_silica_eV": -2.008, "slab_gap_eV": 2.889, "highest_filled_state_shares": {"O": 0.68, "Si": 0.03, "Hf": 0.0, "Ta": 0.01, "Tl": 0.28}, "lowest_empty_state_shares": {"O": 0.36, "Si": 0.0, "Hf": 0.1, "Ta": 0.48, "Tl": 0.06}, "threshold_shift_V": -0.378, "largest_force_left_eV_per_angstrom": 0.084, "dopants": {"Ta": {"effective_coordination_number": 4.71, "oxygen_bond_angstrom": 1.92, "share_of_its_oxygens_on_Si": 0.22, "share_of_its_oxygens_on_Hf": 0.67}, "Tl": {"effective_coordination_number": 2.75, "oxygen_bond_angstrom": 2.591, "share_of_its_oxygens_on_Si": 0.27, "share_of_its_oxygens_on_Hf": 0.64}}, "Si_O_Si_bridges": 45, "oxygens_on_one_Si": 6, "O_O_bonds": 0}, "structure_from_the_learned_potentials": {"cell_angstrom": [10.5, 10.5, 30.0], "elements": "O Si Si Si O O O Si O O O Si Si O Si O Si Si Si O Si O O Si O O O Si Si O O O O O Si O O Si O O Si O O O O Si O O Si O O O O Si O Si O O O Si Si O O Si O O O O O O O O Hf O O Hf O O O O Hf O O Hf Hf O Hf O O O Hf O Hf O O O O O Hf O Hf O O O Hf O O Hf O O Hf Hf O O Hf O O O O Hf Hf O O O O Hf O Hf O O Hf O O O Hf O O O Hf O Hf O O Hf Ta O O Tl O O O O O Ta O Tl O Ta O O Ta Tl Tl O", "tags": "11100011111001000110111001011001110001011000001100101011000001110010000121212211121221122211111221212111221211112122221122111122221211222222112111111111111111111111", "positions_angstrom": [[3.116, 4.253, 12.676], [4.348, 4.615, 13.688], [6.404, 7.351, 9.427], [1.159, 3.825, 6.215], [6.919, 7.622, 6.231], [6.469, 1.469, 6.452], [10.196, 4.052, 10.075], [8.113, 3.039, 12.183], [5.516, 0.727, 13.425], [7.427, 0.097, 11.441], [4.142, 9.878, 11.557], [8.874, 3.632, 6.541], [10.361, 4.846, 8.716], [3.947, 1.964, 11.858], [3.841, 4.795, 6.019], [1.033, 4.197, 7.802], [7.846, 0.888, 7.13], [7.124, 1.07, 10.144], [4.729, 9.892, 10.069], [4.77, 3.497, 5.62], [6.786, 5.921, 12.218], [10.087, 1.248, 10.235], [3.028, 0.191, 13.762], [8.081, 8.376, 7.115], [1.217, 0.791, 8.452], [7.692, 4.574, 12.449], [1.856, 8.238, 7.633], [4.048, 0.564, 12.611], [0.583, 10.478, 9.722], [8.982, 2.022, 6.834], [10.392, 9.069, 9.084], [5.322, 5.539, 12.785], [5.507, 8.491, 10.089], [5.546, 5.321, 17.14], [2.26, 1.358, 7.349], [3.602, 4.779, 7.618], [3.718, 9.927, 8.842], [7.09, 0.464, 12.985], [2.317, 4.683, 5.427], [7.465, 2.556, 10.744], [3.13, 3.253, 11.401], [7.567, 8.204, 8.674], [1.594, 2.268, 6.2], [10.159, 4.002, 5.589], [4.715, 6.122, 5.697], [6.066, 3.047, 6.503], [5.096, 3.298, 14.278], [5.555, 0.781, 9.887], [0.318, 7.854, 8.108], [0.245, 6.421, 8.882], [1.44, 10.014, 10.952], [8.157, 9.908, 6.574], [1.646, 2.768, 11.075], [4.162, 3.597, 8.56], [9.727, 2.902, 12.226], [6.787, 8.27, 14.228], [7.372, 3.883, 5.979], [3.384, 2.216, 8.162], [7.768, 0.681, 8.715], [3.17, 9.232, 7.466], [5.41, 7.195, 6.707], [3.724, 5.359, 14.987], [6.815, 6.323, 10.627], [0.063, 2.67, 10.858], [5.585, 6.609, 8.222], [2.811, 0.039, 6.573], [3.904, 3.911, 10.124], [9.612, 7.793, 6.987], [8.996, 4.578, 7.863], [4.389, 8.449, 6.775], [5.712, 3.369, 8.075], [5.204, 8.498, 14.023], [4.247, 0.039, 24.145], [1.618, 7.209, 19.14], [5.719, 0.04, 22.76], [3.252, 0.038, 20.465], [2.954, 8.797, 24.517], [8.239, 7.038, 22.565], [1.104, 1.536, 17.235], [7.07, 8.806, 20.854], [0.573, 1.845, 19.136], [8.242, 3.539, 22.567], [9.92, 10.442, 18.982], [4.247, 3.54, 24.147], [6.831, 5.292, 23.051], [3.941, 7.813, 16.283], [0.868, 5.168, 19.066], [5.714, 7.041, 22.758], [0.148, 1.789, 24.568], [0.147, 8.791, 24.57], [5.895, 1.839, 19.073], [9.679, 5.452, 20.358], [8.576, 3.653, 20.379], [7.073, 1.746, 20.828], [1.88, 5.287, 20.847], [2.994, 0.04, 22.559], [5.395, 8.788, 24.573], [1.832, 8.825, 20.973], [9.499, 3.539, 24.148], [2.182, 5.424, 17.402], [1.58, 5.294, 23.046], [1.846, 1.652, 20.849], [1.95, 3.442, 19.089], [9.663, 8.806, 20.914], [1.584, 1.792, 23.044], [0.463, 7.043, 22.755], [6.977, 7.085, 18.94], [6.834, 1.79, 23.053], [4.45, 0.08, 18.655], [3.48, 2.278, 16.346], [5.804, 8.788, 19.193], [8.438, 7.084, 20.393], [5.719, 3.541, 22.76], [7.165, 5.341, 20.886], [1.583, 8.792, 23.043], [0.468, 0.041, 22.754], [0.146, 5.291, 24.57], [5.392, 5.291, 24.573], [10.001, 3.583, 18.756], [3.355, 3.476, 20.49], [9.497, 7.04, 24.147], [8.245, 0.034, 22.567], [4.39, 5.308, 20.692], [4.392, 8.784, 20.616], [2.406, 7.83, 13.715], [8.417, 0.107, 20.453], [2.992, 3.542, 22.563], [9.502, 0.038, 24.146], [8.205, 5.292, 24.521], [8.208, 1.792, 24.522], [2.785, 0.4, 17.124], [2.952, 5.296, 24.517], [7.041, 10.451, 18.907], [4.675, 3.504, 18.938], [6.832, 8.79, 23.05], [2.987, 7.049, 22.561], [0.466, 3.542, 22.755], [2.955, 1.793, 24.516], [4.244, 7.042, 24.146], [5.396, 1.79, 24.573], [3.187, 7.033, 20.445], [1.907, 10.221, 18.921], [8.205, 8.789, 24.523], [5.817, 5.241, 19.209], [5.052, 1.78, 15.538], [7.583, 9.72, 13.878], [7.689, 1.942, 13.335], [8.028, 5.778, 16.373], [7.309, 7.921, 15.701], [7.328, 7.154, 13.124], [9.681, 7.605, 18.712], [4.428, 1.704, 20.635], [2.026, 9.548, 16.001], [0.441, 8.808, 19.486], [7.177, 3.598, 18.976], [8.977, 9.793, 16.332], [6.2, 1.968, 16.943], [3.851, 6.061, 16.757], [4.534, 10.499, 15.902], [9.559, 1.848, 20.587], [3.384, 8.922, 14.703], [0.667, 8.01, 11.98], [1.252, 3.458, 15.595], [4.414, 6.983, 18.76]]}, "structure_after_r2SCAN": {"cell_angstrom": [10.5, 10.5, 30.0], "elements": "O Si Si Si O O O Si O O O Si Si O Si O Si Si Si O Si O O Si O O O Si Si O O O O O Si O O Si O O Si O O O O Si O O Si O O O O Si O Si O O O Si Si O O Si O O O O O O O O Hf O O Hf O O O O Hf O O Hf Hf O Hf O O O Hf O Hf O O O O O Hf O Hf O O O Hf O O Hf O O Hf Hf O O Hf O O O O Hf Hf O O O O Hf O Hf O O Hf O O O Hf O O O Hf O Hf O O Hf Ta O O Tl O O O O O Ta O Tl O Ta O O Ta Tl Tl O", "tags": "11100011111001000110111001011001110001011000001100101011000001110010000121212211121221122211111221212111221211112122221122111122221211222222112111111111111111111111", "positions_angstrom": [[3.1, 4.238, 12.67], [4.34, 4.594, 13.668], [6.406, 7.347, 9.424], [1.159, 3.825, 6.215], [6.919, 7.622, 6.231], [6.469, 1.469, 6.452], [10.203, 4.054, 10.079], [8.122, 3.031, 12.188], [5.529, 0.724, 13.388], [7.46, 0.081, 11.441], [4.117, 9.876, 11.542], [8.874, 3.632, 6.541], [10.361, 4.846, 8.716], [3.962, 1.972, 11.834], [3.841, 4.795, 6.019], [1.033, 4.197, 7.802], [7.846, 0.888, 7.13], [7.135, 1.056, 10.148], [4.731, 9.88, 10.064], [4.77, 3.497, 5.62], [6.787, 5.907, 12.207], [10.077, 1.252, 10.224], [3.054, 0.223, 13.753], [8.081, 8.376, 7.115], [1.217, 0.791, 8.452], [7.704, 4.569, 12.452], [1.856, 8.238, 7.633], [4.059, 0.574, 12.579], [0.575, 10.483, 9.716], [8.982, 2.022, 6.834], [10.392, 9.069, 9.084], [5.326, 5.511, 12.774], [5.513, 8.484, 10.098], [5.535, 5.31, 17.117], [2.26, 1.358, 7.349], [3.602, 4.779, 7.618], [3.718, 9.927, 8.842], [7.107, 0.456, 12.978], [2.317, 4.683, 5.427], [7.468, 2.541, 10.757], [3.124, 3.252, 11.384], [7.567, 8.204, 8.674], [1.594, 2.268, 6.2], [10.159, 4.002, 5.589], [4.715, 6.122, 5.697], [6.066, 3.047, 6.503], [5.084, 3.278, 14.261], [5.567, 0.766, 9.905], [0.318, 7.854, 8.108], [0.245, 6.421, 8.882], [1.418, 10.024, 10.959], [8.157, 9.908, 6.574], [1.649, 2.744, 11.053], [4.162, 3.597, 8.56], [9.736, 2.898, 12.224], [6.756, 8.261, 14.21], [7.372, 3.883, 5.979], [3.384, 2.216, 8.162], [7.768, 0.681, 8.715], [3.17, 9.232, 7.466], [5.41, 7.195, 6.707], [3.722, 5.352, 14.964], [6.822, 6.316, 10.621], [0.064, 2.667, 10.849], [5.585, 6.609, 8.222], [2.811, 0.039, 6.573], [3.896, 3.926, 10.12], [9.612, 7.793, 6.987], [8.996, 4.578, 7.863], [4.389, 8.449, 6.775], [5.712, 3.369, 8.075], [5.177, 8.489, 13.984], [4.31, 0.008, 24.121], [1.628, 7.165, 19.16], [5.783, 0.01, 22.736], [3.296, 0.003, 20.436], [3.018, 8.766, 24.493], [8.303, 7.008, 22.542], [1.136, 1.499, 17.242], [7.125, 8.78, 20.828], [0.604, 1.833, 19.125], [8.306, 3.509, 22.543], [9.964, 10.423, 18.984], [4.31, 3.509, 24.124], [6.895, 5.262, 23.027], [3.871, 7.803, 16.236], [0.906, 5.133, 19.057], [5.778, 7.01, 22.734], [0.211, 1.759, 24.544], [0.211, 8.76, 24.546], [5.927, 1.804, 19.041], [9.72, 5.435, 20.336], [8.611, 3.629, 20.349], [7.119, 1.721, 20.805], [1.936, 5.246, 20.832], [3.057, 0.01, 22.535], [5.458, 8.758, 24.549], [1.881, 8.806, 20.953], [9.562, 3.509, 24.124], [2.181, 5.4, 17.383], [1.644, 5.264, 23.022], [1.893, 1.607, 20.822], [1.988, 3.413, 19.078], [9.718, 8.763, 20.915], [1.648, 1.761, 23.02], [0.526, 7.012, 22.731], [7.0, 7.052, 18.917], [6.898, 1.759, 23.029], [4.492, 0.05, 18.637], [3.483, 2.235, 16.316], [5.844, 8.761, 19.172], [8.474, 7.054, 20.358], [5.782, 3.51, 22.737], [7.211, 5.313, 20.859], [1.647, 8.762, 23.019], [0.532, 0.011, 22.73], [0.209, 5.261, 24.546], [5.456, 5.26, 24.55], [10.032, 3.557, 18.743], [3.403, 3.451, 20.464], [9.56, 7.01, 24.123], [8.308, 0.003, 22.543], [4.438, 5.294, 20.65], [4.443, 8.753, 20.602], [2.365, 7.854, 13.647], [8.456, 0.087, 20.428], [3.055, 3.512, 22.54], [9.565, 0.007, 24.123], [8.269, 5.262, 24.497], [8.271, 1.762, 24.498], [2.806, 0.353, 17.096], [3.015, 5.265, 24.493], [7.088, 10.423, 18.887], [4.711, 3.47, 18.918], [6.896, 8.76, 23.027], [3.051, 7.019, 22.537], [0.53, 3.512, 22.731], [3.019, 1.762, 24.492], [4.307, 7.011, 24.122], [5.459, 1.759, 24.549], [3.231, 7.008, 20.418], [1.96, 10.143, 18.887], [8.269, 8.759, 24.5], [5.854, 5.207, 19.169], [5.059, 1.746, 15.507], [7.562, 9.709, 13.891], [7.71, 1.928, 13.344], [7.948, 5.71, 16.252], [7.248, 7.886, 15.687], [7.313, 7.145, 13.118], [9.691, 7.602, 18.684], [4.471, 1.669, 20.609], [1.996, 9.558, 15.942], [0.471, 8.78, 19.478], [7.21, 3.568, 18.949], [9.094, 9.585, 16.279], [6.204, 1.939, 16.915], [3.836, 6.055, 16.732], [4.548, 10.46, 15.884], [9.596, 1.826, 20.576], [3.353, 8.918, 14.644], [0.529, 8.104, 11.996], [1.258, 3.38, 15.558], [4.418, 6.983, 18.719]]}, "run_times": ["melt and quench of 2 cells with the learned potential PET-MAD, 64 runs (164 atoms): 2,117 to 5,622 s each on 4 vCPUs (AMD EPYC, Intel Xeon).", "r²SCAN relaxation, 128 runs (164 atoms): 115 to 777 s each on 16 vCPUs (AMD EPYC, Intel Xeon).", "HSE06 single point, 4 runs (164 atoms): 643 to 810 s each on 16 vCPUs (AMD EPYC)."]}